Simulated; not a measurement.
{"formula": "LuNi4P2", "space_group": "P4_2/mnm", "property": "Bader charges", "method": {"name": "r²SCAN, with Bader's analysis of the density", "program": "our DFT code", "known_error": "In our tests on over 100 crystals, our DFT code's and VASP's mean charges of an element differed by 0.01 e in the median, and by about 0.3 e at most, in perchlorates, where our DFT code's match a calculation with all the electrons."}, "notes": ["A Bader charge is not an oxidation state: in a salt it's usually smaller, and in an alloy it also counts how the atoms share the space.", "Our own script averages the atoms' charges, and gives any maximum of the density on a bond between two like atoms of a non-metal or metalloid to those atoms.", "Electrons between the atoms, as in an electride, count as an atom's unless the density has a maximum there."], "structure": {"cell": {"a": 6.993, "c": 3.545}, "sites": [["Lu", "2a", 0, 0, 0], ["Ni", "8i", 0.1656, 0.5829, 0], ["P", "4f", 0.2795, 0.2795, 0]], "relaxed_in": "r²SCAN", "starting_structure": "a calculated one from the Materials Project"}, "values": {"mean_charges_e": {"Lu": 1.71, "Ni": -0.02, "P": -0.82}, "mean_basin_volumes_Å3": {"Lu": 12.8, "Ni": 11.0, "P": 15.0}}, "ground_state": {"method": "r²SCAN", "program": "our DFT code", "energy_above_hull_meV_per_atom": 0, "magnetic_order": "none"}, "run_times": {"this_property": ["Our DFT code, r²SCAN single point with Bader charges (14 atoms, 504 k-points): 58 s on 4 vCPUs (AMD EPYC)."]}}